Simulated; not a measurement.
{"material": "amorphous SiO₂/largely crystalline HfO₂ with an oxide layer of 50% Gd and 50% Ti", "family": "dipole layers between amorphous silica and largely crystalline hafnia", "design": {"dopant": "Gd", "codopant": "Ti", "share": 50}, "added_cations_1e14_per_cm2": {"Gd": 3.63, "Ti": 3.63}, "method": "Learned potentials made this structure. NEP89 quenched the two films, and PET-MAD relaxed them, and then, with every mass set to 25 u, melted the middle of the stack at 5000 K, held it at 3200 K for 4.5 ps, cooled it to 1400 K in 9 ps and then to 100 K, and relaxed it. r²SCAN in VASP at 420 eV (PAW, Γ point, dipole correction) then relaxed it for up to 12 steps, towards 0.12 eV/Å. Atoms tagged 0 stayed where the potentials put them, and those tagged 2 moved as one body. A threshold shift is the vacuum step of a blank, which is the same stack with a layer of HfO₂, less this stack's. The learned potential is poor for open 4f shells, so it melted Y in place of Gd, and only the DFT relaxation tells the two apart. There Gd is trivalent, with its 4f electrons held in the core, so their levels are left out of the gap. Our DFT code has no PAW file of Eu, Gd or Yb with 4f in the core, so VASP calculated these cells. The undoped ones are our DFT code's.", "check_against_measurements": "This method missed its check: for six elements, differences between mean shifts were 0.32 V off, where 0.25 was allowed and predicting no change gives 0.44. That supports a large change's direction, and not its size. The other quantities are unchecked. Measured with Gd alone, in other stacks: about −0.35 V from a cap of unknown dose, though +0.11 V without the gate's silicon overlayer (Caraveo-Frescas et al., Applied Physics Letters, 2012). Measured with Ti alone, in other stacks: about +0.25 V for 1 nm of its oxide (Maeng et al., Applied Physics Letters 96, 082905, 2010).", "limits": "There is no silicon channel, gate metal or fixed charge, and the layer was put at the interface by hand. The potentials have no explicit long-range electrostatics. PET-MAD's energies favour large dipoles more than r²SCAN's do, so it probably exaggerates differences between layers. The slab's free faces can set its gap. The melt's height is fixed by an assumed volume for each oxide, which the added thickness mostly repeats.", "note": "This is one small glass. Its step scatters from glass to glass by 0.6 to 1.2 V, depending on the layer, so only the mean of many is a prediction. A state's shares are of its weight inside VASP's PAW spheres, and another division would give other shares.", "zero_of_the_shifts": "The blank only adds HfO₂ to HfO₂, which should shift nothing, yet its vacuum step lies 0.26 ± 0.05 V from that of the stack with no layer, for an unknown cause. So the zero of these shifts is unsure by about that much, and those from the blank were mostly more negative than the measured ones.", "threshold_shift_of_all_cells_V": {"mean": -0.309, "standard_error": 0.072, "cells": 126, "mean_from_the_stack_with_no_layer": -0.04}, "r2SCAN": {"vacuum_step_hafnia_less_silica_eV": -0.702, "slab_gap_eV": 3.263, "highest_filled_state_shares": {"Si": 0.0, "O": 0.91, "Hf": 0.06, "Ti": 0.01, "Gd": 0.01}, "lowest_empty_state_shares": {"Si": 0.0, "O": 0.09, "Hf": 0.07, "Ti": 0.84, "Gd": 0.0}, "threshold_shift_V": -1.21, "largest_force_left_eV_per_angstrom": 0.272, "dopants": {"Gd": {"effective_coordination_number": 5.25, "oxygen_bond_angstrom": 2.298, "share_of_its_oxygens_on_Si": 0.65, "share_of_its_oxygens_on_Hf": 0.35}, "Ti": {"effective_coordination_number": 4.85, "oxygen_bond_angstrom": 1.91, "share_of_its_oxygens_on_Si": 0.4, "share_of_its_oxygens_on_Hf": 0.55}}, "Si_O_Si_bridges": 38, "oxygens_on_one_Si": 19, "O_O_bonds": 0}, "structure_from_the_learned_potentials": {"cell_angstrom": [10.5, 10.5, 29.0], "elements": "Si Si O O O O Si Si O Si Si Si O O Si O O O O O Si Si Si O Si Si O O Si Si O Si O O O O O Si Si O O O O O O O O O O O Si O Si O O O Si O O O Si O O O O O O O O Si Si O O O O O O O O Hf Hf O Hf Hf O O Hf O O Hf Hf O O O Hf O O O O O O O Hf O O Hf Hf Hf Hf O O Hf Hf O O O Hf Hf O O O O O O Hf O O Hf Hf O O O O Hf O O Hf O O O Hf O Hf O O Ti Gd O O O O O O O Ti Gd O O Ti O O O Gd O Ti Gd", "tags": "0101000101110111110101010110000011101111000110111011010110100001100110101222221122222221122112121212111111122221122122211121221212122111112211111111111111111111111111", "positions_angstrom": [[0.085, 1.847, 6.238], [1.017, 8.054, 9.17], [5.733, 1.923, 8.9], [1.67, 5.17, 10.308], [9.48, 2.924, 5.607], [9.494, 8.159, 6.178], [8.336, 3.964, 6.234], [6.699, 6.048, 14.312], [6.788, 7.422, 5.948], [3.189, 4.611, 10.72], [5.642, 1.18, 10.44], [4.748, 0.427, 15.93], [6.843, 3.628, 5.659], [4.281, 5.684, 10.176], [5.109, 6.954, 10.701], [3.268, 4.56, 12.304], [6.718, 6.563, 10.705], [5.69, 7.28, 14.658], [8.656, 5.58, 6.129], [9.903, 8.562, 12.94], [0.212, 9.227, 6.529], [0.159, 4.801, 10.7], [4.4, 2.756, 8.506], [0.12, 4.441, 12.228], [8.275, 7.118, 6.61], [8.974, 7.134, 9.544], [2.282, 7.748, 14.584], [4.267, 8.167, 5.167], [3.259, 9.254, 5.917], [3.869, 7.798, 8.285], [1.657, 8.867, 5.806], [5.261, 3.991, 5.92], [4.422, 1.92, 16.408], [9.136, 5.897, 10.722], [7.528, 4.183, 11.76], [4.216, 2.88, 5.295], [4.626, 7.521, 12.133], [8.401, 1.005, 11.105], [9.778, 8.912, 14.546], [3.55, 3.298, 9.79], [1.594, 2.156, 5.689], [10.28, 0.24, 6.042], [2.362, 7.375, 8.713], [4.873, 8.05, 9.53], [2.844, 10.147, 13.297], [8.092, 7.309, 8.23], [8.556, 1.753, 9.682], [5.614, 10.204, 17.154], [5.647, 2.127, 11.816], [3.715, 9.208, 7.487], [0.401, 4.022, 13.771], [8.847, 8.413, 10.492], [5.203, 6.975, 5.846], [9.413, 4.252, 14.428], [8.313, 3.641, 7.814], [9.752, 0.133, 11.323], [10.03, 9.062, 11.427], [0.012, 2.103, 7.84], [10.462, 6.83, 8.99], [4.516, 6.73, 7.286], [3.172, 1.799, 5.966], [5.078, 5.465, 5.22], [3.427, 1.845, 7.577], [0.925, 8.608, 10.698], [10.104, 3.766, 9.669], [3.462, 0.288, 5.41], [4.916, 3.97, 7.532], [0.345, 10.157, 14.798], [6.984, 0.229, 10.812], [9.313, 2.744, 8.708], [7.719, 5.737, 11.686], [0.502, 9.185, 8.148], [5.644, 9.51, 19.712], [4.357, 4.216, 22.021], [1.88, 2.461, 23.778], [4.689, 5.966, 23.832], [9.939, 2.458, 23.833], [1.88, 5.963, 23.779], [5.309, 7.64, 17.922], [9.512, 5.905, 18.644], [3.246, 9.463, 22.305], [7.129, 9.464, 23.777], [5.834, 7.712, 23.407], [0.582, 4.208, 23.408], [4.356, 0.714, 22.021], [1.829, 7.713, 21.82], [0.582, 7.709, 23.407], [3.27, 5.958, 16.258], [8.205, 0.512, 18.242], [0.585, 0.709, 23.408], [8.497, 9.462, 22.305], [10.319, 4.034, 18.773], [5.646, 5.976, 19.818], [9.609, 0.71, 22.02], [3.996, 2.624, 18.274], [7.079, 7.709, 21.82], [3.112, 2.673, 20.2], [1.88, 9.461, 23.778], [0.467, 9.447, 20.078], [7.131, 5.964, 23.78], [7.957, 4.507, 18.024], [2.976, 9.349, 20.168], [6.698, 4.234, 19.543], [7.272, 2.708, 14.656], [5.729, 2.25, 19.389], [1.285, 6.456, 15.924], [1.555, 4.116, 19.798], [3.245, 5.965, 22.306], [5.832, 0.712, 23.408], [4.688, 9.462, 23.832], [7.127, 2.461, 23.777], [4.022, 9.352, 18.35], [9.516, 9.385, 18.643], [9.94, 5.96, 23.83], [1.829, 4.212, 21.822], [7.482, 5.804, 15.695], [8.496, 2.459, 22.306], [8.496, 5.96, 22.305], [4.686, 2.465, 23.833], [8.221, 9.384, 20.217], [0.659, 2.127, 19.947], [2.64, 4.151, 18.106], [9.607, 4.208, 22.021], [8.213, 2.433, 20.094], [3.246, 2.464, 22.305], [7.079, 0.711, 21.821], [0.266, 0.472, 18.17], [5.831, 4.213, 23.409], [9.587, 2.158, 18.525], [7.076, 4.214, 21.822], [8.15, 6.031, 20.153], [1.829, 0.714, 21.82], [9.607, 7.711, 22.018], [6.707, 7.678, 19.666], [8.014, 7.892, 18.066], [2.97, 5.972, 20.033], [6.88, 0.654, 19.734], [9.281, 2.598, 16.569], [4.358, 7.714, 22.019], [9.939, 9.46, 23.832], [1.567, 7.67, 19.758], [5.214, 4.289, 18.068], [4.031, 5.942, 18.189], [4.42, 0.193, 10.646], [7.77, 6.464, 13.119], [1.582, 0.542, 19.735], [4.781, 9.777, 12.535], [0.459, 5.973, 20.072], [3.358, 9.974, 16.146], [0.642, 2.471, 13.974], [10.13, 5.403, 16.681], [8.365, 9.538, 15.021], [5.779, 4.828, 13.738], [2.725, 7.785, 18.085], [6.718, 3.065, 13.016], [3.74, 5.969, 13.886], [1.424, 5.125, 14.439], [10.246, 7.665, 15.405], [8.697, 4.372, 16.092], [5.442, 10.489, 14.553], [3.023, 0.705, 18.5], [0.105, 7.663, 18.213], [6.74, 8.471, 16.208], [8.272, 1.809, 12.498], [2.161, 9.558, 14.74], [9.269, 1.556, 14.575]]}, "structure_after_r2SCAN": {"cell_angstrom": [10.5, 10.5, 29.0], "elements": "Si Si O O O O Si Si O Si Si Si O O Si O O O O O Si Si Si O Si Si O O Si Si O Si O O O O O Si Si O O O O O O O O O O O Si O Si O O O Si O O O Si O O O O O O O O Si Si O O O O O O O O Hf Hf O Hf Hf O O Hf O O Hf Hf O O O Hf O O O O O O O Hf O O Hf Hf Hf Hf O O Hf Hf O O O Hf Hf O O O O O O Hf O O Hf Hf O O O O Hf O O Hf O O O Hf O Hf O O Ti Gd O O O O O O O Ti Gd O O Ti O O O Gd O Ti Gd", "tags": "0101000101110111110101010110000011101111000110111011010110100001100110101222221122222221122112121212111111122221122122211121221212122111112211111111111111111111111111", "positions_angstrom": [[0.085, 1.847, 6.238], [1.023, 8.059, 9.164], [5.733, 1.923, 8.9], [1.655, 5.121, 10.198], [9.48, 2.924, 5.607], [9.494, 8.159, 6.178], [8.336, 3.964, 6.234], [6.662, 5.86, 14.216], [6.788, 7.422, 5.948], [3.138, 4.537, 10.672], [5.605, 1.135, 10.407], [4.751, 0.056, 15.85], [6.843, 3.628, 5.659], [4.262, 5.579, 10.122], [5.084, 6.839, 10.658], [3.159, 4.429, 12.244], [6.7, 6.49, 10.622], [5.653, 7.061, 14.612], [8.656, 5.58, 6.129], [9.991, 8.282, 12.886], [0.212, 9.227, 6.529], [0.147, 4.836, 10.657], [4.4, 2.756, 8.506], [0.11, 4.603, 12.2], [8.275, 7.118, 6.61], [8.963, 7.136, 9.538], [2.219, 7.492, 14.617], [4.267, 8.167, 5.167], [3.259, 9.254, 5.917], [3.869, 7.798, 8.285], [1.657, 8.867, 5.806], [5.261, 3.991, 5.92], [4.295, 1.539, 16.211], [9.102, 5.88, 10.666], [7.476, 4.09, 11.608], [4.216, 2.88, 5.295], [4.615, 7.356, 12.101], [8.381, 0.94, 11.065], [9.798, 8.703, 14.469], [3.518, 3.221, 9.776], [1.594, 2.156, 5.689], [10.28, 0.24, 6.042], [2.362, 7.375, 8.713], [4.855, 8.001, 9.547], [2.895, 9.864, 13.214], [8.092, 7.309, 8.23], [8.648, 1.623, 9.631], [5.582, 9.899, 17.144], [5.595, 2.08, 11.783], [3.715, 9.208, 7.487], [0.447, 3.914, 13.644], [8.843, 8.422, 10.475], [5.203, 6.975, 5.846], [9.422, 3.841, 14.254], [8.313, 3.641, 7.814], [9.677, 0.051, 11.549], [10.038, 8.983, 11.449], [0.012, 2.103, 7.84], [10.463, 6.832, 9.008], [4.516, 6.73, 7.286], [3.172, 1.799, 5.966], [5.078, 5.465, 5.22], [3.427, 1.845, 7.577], [0.932, 8.636, 10.68], [10.046, 3.735, 9.723], [3.462, 0.288, 5.41], [4.916, 3.97, 7.532], [0.365, 9.965, 14.654], [6.96, 0.19, 10.76], [9.313, 2.744, 8.708], [7.687, 5.645, 11.596], [0.502, 9.185, 8.148], [5.624, 8.963, 19.547], [4.326, 3.641, 21.776], [1.849, 1.885, 23.534], [4.658, 5.39, 23.587], [9.908, 1.883, 23.588], [1.849, 5.388, 23.534], [5.248, 7.169, 17.764], [9.474, 5.315, 18.418], [3.215, 8.887, 22.06], [7.098, 8.889, 23.532], [5.803, 7.136, 23.162], [0.552, 3.633, 23.163], [4.326, 0.138, 21.777], [1.798, 7.138, 21.575], [0.551, 7.134, 23.162], [3.232, 5.516, 16.142], [8.193, -0.072, 17.997], [0.554, 0.134, 23.163], [8.466, 8.886, 22.06], [10.271, 3.465, 18.517], [5.636, 5.442, 19.589], [9.578, 0.135, 21.776], [3.961, 2.119, 18.122], [7.048, 7.134, 21.575], [3.043, 2.101, 19.988], [1.849, 8.886, 23.534], [0.443, 8.874, 19.848], [7.1, 5.389, 23.535], [7.883, 3.982, 17.783], [2.955, 8.751, 19.94], [6.667, 3.698, 19.339], [7.255, 2.702, 14.661], [5.697, 1.717, 19.205], [1.182, 6.253, 16.029], [1.48, 3.543, 19.572], [3.214, 5.39, 22.061], [5.801, 0.136, 23.163], [4.657, 8.886, 23.587], [7.096, 1.886, 23.532], [3.99, 8.818, 18.178], [9.502, 8.824, 18.427], [9.909, 5.384, 23.585], [1.798, 3.637, 21.577], [7.474, 5.512, 15.552], [8.465, 1.884, 22.062], [8.465, 5.385, 22.06], [4.655, 1.89, 23.589], [8.206, 8.846, 19.991], [0.589, 1.585, 19.714], [2.614, 3.63, 17.938], [9.576, 3.632, 21.777], [8.187, 1.858, 19.836], [3.215, 1.889, 22.06], [7.048, 0.136, 21.576], [0.247, -0.091, 17.936], [5.8, 3.638, 23.164], [9.556, 1.589, 18.268], [7.046, 3.638, 21.578], [8.113, 5.45, 19.926], [1.798, 0.139, 21.576], [9.576, 7.136, 21.773], [6.677, 7.145, 19.458], [7.986, 7.396, 17.882], [2.96, 5.474, 19.81], [6.846, 0.106, 19.484], [9.288, 2.141, 16.362], [4.327, 7.138, 21.774], [9.908, 8.884, 23.587], [1.539, 7.099, 19.543], [5.175, 3.758, 17.896], [4.024, 5.416, 18.002], [4.398, 0.133, 10.584], [7.736, 6.336, 13.044], [1.547, 0.001, 19.519], [4.844, 9.571, 12.439], [0.444, 5.392, 19.822], [3.43, 9.52, 16.039], [0.809, 2.362, 13.623], [10.037, 5.02, 16.466], [8.36, 9.312, 14.819], [5.758, 4.664, 13.581], [2.604, 7.3, 17.808], [6.696, 3.013, 12.942], [3.631, 5.755, 13.921], [1.348, 5.005, 14.437], [10.225, 7.523, 15.446], [8.503, 3.896, 15.866], [5.548, 10.144, 14.524], [3.004, 0.176, 18.33], [0.089, 7.075, 18.004], [6.804, 8.252, 16.086], [8.202, 1.815, 12.408], [2.163, 9.288, 14.657], [9.458, 1.392, 14.283]]}, "run_times": ["melt and quench of 2 cells with the learned potential PET-MAD, 64 runs (166 atoms): 3,699 to 5,642 s each on 4 vCPUs (AMD EPYC).", "r²SCAN relaxation in VASP, 128 runs (166 atoms): 1,316 to 18,866 s each on 16 vCPUs (AMD EPYC, Intel Xeon).", "HSE06 single point in VASP, 4 runs (166 atoms): 1,279 to 2,992 s each on 16 vCPUs (AMD EPYC, Intel Xeon)."]}